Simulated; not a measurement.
{"formula": "Ba(BrO3)2", "space_group": "C2/c", "property": "lattice thermal conductivity", "of": {"temperature_K": 600}, "method": {"name": "the phonons' Boltzmann equation with three-phonon, four-phonon and isotope scattering, and wave-like tunnelling between branches, on forces from r²SCAN", "program": "The DFT code, phono3py 4.13 and FourPhonon 1.3, with our own scripts for the force constants", "known_error": "In our tests near 300 K, some in PBEsol, crystals that were too anharmonic for this method or had imaginary modes came out at 0.3 to 4 times the measured value."}, "notes": ["An element's sites are numbered in the order in which the structure lists them.", "Wavevectors q are in the reciprocal axes of the conventional cell.", "The remaining notes are on the crystal's structure and ground state.", "The gap in r²SCAN is typically 20 to 30% too narrow, by our tests."], "caution": "Some of these results are doubtful; see the notes after them.", "structure": {"cell": {"a": 12.352, "b": 7.994, "c": 8.582, "beta": 129.47}, "sites": [["Ba", "4e", 0, 0.1473, 0.25], ["Br", "8f", 0.1908, 0.4864, 0.6863], ["O", "8f", 0.0975, 0.3397, 0.087], ["O", "8f", 0.1435, 0.052, 0.6505], ["O", "8f", 0.1894, 0.4055, 0.5059]], "relaxed_in": "r²SCAN", "starting_structure": "a measured one from the Crystallography Open Database"}, "values": {"conductivity_W_per_m_K": null}, "ground_state": {"method": "r²SCAN", "program": "dft", "energy_above_hull_meV_per_atom": 119, "magnetic_order": "none"}, "notes_on_the_results": {"notes": ["The conductivity isn't settled, since at 600 K the calculated widths of its phonons are on average 10.5% of their frequencies, and we trust this perturbation theory only up to 8%. Without four-phonon scattering, whose calculated rates are unsure once they are so high, the mean width would be 4.0%. The fitted force constants give no imaginary phonon.", "The solution itself came to 0.73 W/(m K), as a mean over directions. That and the figures below may be far off, and count as no values. In our tests, crystals that were too anharmonic mostly came out at 0.4 to 0.9 times their measured conductivities, but CuI at 4 times. The force constants were fitted to the forces in 78 randomly displaced supercells, with Born charges found by perturbation theory with r²SCAN.", "By direction, the solution came to 0.82 W/(m K) along a, 0.56 along b and 0.76 along c, and its principal values are 0.56, 0.76 and 0.86. The lowest lies along b.", "The heat capacity is 2.10 MJ/(m³ K). In displacements as large as classical thermal motion's, the cubic forces are 23% of the harmonic ones. The strongest bonds set that figure, which says little of a loosely held atom. Over all the modes, most of which carry little heat, the phonons' widths are on average 10.5% of their frequencies, and would be 4.0% without four-phonon scattering. Four-phonon collisions make 25% of the scattering of those that carry the heat.", "Half of the heat is carried by phonons below 35 cm⁻¹, and nine tenths below 120, in a spectrum that reaches 848 and whose widest gap runs from 457 to 754. Half is carried by free paths of over 5.4 nm, in modes that hold 0.77% of the heat capacity. Half is carried by phonons that are faster than 2.0 km/s, and half by those that live longer than 2.6 ps. These medians follow whichever modes still carry the heat, so more scattering can raise them.", "By frequency, in steps of 50 cm⁻¹ from zero, the shares of the heat are 70, 18, 4, 1, 0, 0, 0 and 2%, with 5% above 400. By branch, counted from the lowest at each wavevector, the first 6 carry 27, 25, 22, 4, 2 and 1%, and the other 48 together 18%.", "These are the 8 modes with the largest shares of the heat on this mesh of 350 wavevectors, each with its number of equivalent wavevectors, its frequency, speed and lifetime, and their joint share: branch 1 at q = (1/5, 1/7, −1/5), ×4, 14 cm⁻¹, 2.5 km/s, 9.1 ps, 3.3%; branch 3 at q = (1/5, 0, −1/5), ×2, 27 cm⁻¹, 3.4 km/s, 7.0 ps, 3.0%; branch 3 at q = (1/5, 0, 0), ×2, 28 cm⁻¹, 3.9 km/s, 5.5 ps, 2.7%; branch 3 at q = (1/5, 1/7, −1/5), ×4, 34 cm⁻¹, 3.1 km/s, 4.4 ps, 2.4%; branch 3 at q = (1/5, 1/7, 0), ×4, 32 cm⁻¹, 3.4 km/s, 3.6 ps, 2.2%; branch 2 at q = (1/5, 1/7, −1/5), ×4, 22 cm⁻¹, 2.2 km/s, 7.0 ps, 2.0%; branch 2 at q = (1/5, 0, 0), ×2, 16 cm⁻¹, 2.3 km/s, 11 ps, 1.9%; branch 1 at q = (1/5, 0, −1/5), ×2, 18 cm⁻¹, 2.4 km/s, 9.1 ps, 1.9%. The modes nearest Γ also stand for the longer waves that the mesh misses, so their shares, and those of the lowest frequencies, depend on the mesh. The four-phonon rates are sampled at random, so the lifetime and share of a mode that is scattered mostly that way can be far off.", "It would be 33% higher without four-phonon scattering, the same with one isotope of each element, and the same by relaxation times. Tunnelling between modes gives 44% of it, or 0.32 W/(m K), which is left out of the shares of the heat above. Our own correction for the longest sound waves, which phono3py's mesh samples poorly, gives 9% of the conductivity. In grains of 100 nm, whose walls scatter every phonon, it is 0.69 W/(m K), or 95% as much. That includes 0.32 W/(m K) of tunnelling, which was calculated again with the walls' scattering added to the modes' widths. Of the heat in those grains, tunnelling aside, half is carried below 37 cm⁻¹ and nine tenths below 133, and the lowest three branches carry 72%. With tunnelling, the conductivity within such a grain is 0.77 W/(m K) along a, 0.54 along b and 0.71 along c. Tunnelling isn't calculated again for the mean values without four-phonon scattering and with one isotope of each element, but is held at 0.32 W/(m K).", "By the fitted force constants, the lowest optical mode at Γ is 62 cm⁻¹, with 61% of its kinetic energy on Br and 38% on O (23% on O2); and the lowest mode of the waves that double the cell, at q = (1/2, 1/2, 1/2), is 30 cm⁻¹, with 51% of its kinetic energy on Ba, 28% on Br and 21% on O. Under 40 cm⁻¹ the fit can be off by tens of cm⁻¹, and can hide a weak instability. A mode can be low because its atoms are heavy, so these shares needn't show which atom is held most loosely.", "At 600 K its phonons are strongly damped. Heat then also shifts their frequencies, which is left out, and can change the value by a third or more.", "A separate calculation of its harmonic spectrum, by frozen waves, found no imaginary mode at its own wavevectors."]}, "run_times": {"this_property": ["Drawing of randomly displaced supercells: 2 s on 4 vCPUs (AMD EPYC).", "r²SCAN single point, 46 runs: from 7 s (90 atoms, 2 k-points) to 19 s (90 atoms, 6 k-points) on 16 vCPUs (AMD EPYC), summing to 7.5 min.", "r²SCAN single point, 36 runs: from 10 s (72 atoms, 1 k-point) to 21 s (54 atoms, 4 k-points) on 4 vCPUs (AMD EPYC), summing to 9.8 min.", "r²SCAN DFPT permittivity and Born charges with their ground state (18 atoms, 3×3×3 k-mesh, further k-points of its own for the field's response): 13 s on 16 vCPUs (AMD EPYC).", "phono3py and FourPhonon, phonon Boltzmann transport with three-phonon scattering and randomly sampled four-phonon processes, after a fit of force constants to given forces (18 atoms, 350 three-phonon q-points): 3.3 min on 16 vCPUs (AMD EPYC).", "Together these used 3.6 vCPU-hours."]}}